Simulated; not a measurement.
{"formula": "Pd3Au3Al2", "space_group": "P-62m", "property": "relaxed structure and formation energy", "method": {"name": "r²SCAN", "program": "dft", "known_error": "On alloys and other crystals with few anions or none in our tests, it missed measured formation enthalpies by 0.05 eV per atom and volumes by 1.5% on average. Its competing phases and elements may have used any of our builds. Put on one zero, their energies agreed within 0.13 meV per atom in nine of ten, but about one magnetic run in fifty ended in another state."}, "notes": ["A learned potential took the relaxation's first steps, and DFT finished it. No distortion of lower symmetry was looked for, except any that an order of spins or orbitals brings, so the crystal may be unstable against one.", "The values with spin–orbit coupling rest on a further run, with no atom moved. All the others leave it out.", "The hull is built from a list of measured and predicted phases of these elements, in the same method. Most of those were relaxed by a learned potential and then loosely by DFT, which in a few left the potential's cell as it was.", "In our tests the cohesive energies of 22 transition metals missed by 0.4 eV per atom on average, and a compound carries its elements' errors in proportion.", "The states at the Fermi level are averaged over about 0.1 eV.", "The formation energy is relative to fcc Pd (ferromagnetic in r²SCAN, unlike the real metal; the moments lower that metal by about 10 meV per Pd atom), fcc Au and fcc Al.", "Our list of phases has no other structure of this formula, so none was compared."], "values": {"formation_energy_eV_per_atom": -0.505, "energy_above_hull_meV_per_atom": 51, "cohesive_energy_eV_per_atom": 4.22, "band_gap_eV": 0.0, "states_at_fermi_level_per_eV_per_atom": 0.41, "unenhanced_sommerfeld_coefficient_mJ_per_K2_per_mol_of_atoms": 0.97, "density_g_per_cm3": 12.75, "volume_Å3_per_atom": 15.69, "magnetic_order": "none", "formation_energy_with_spin_orbit_eV_per_atom": -0.508, "band_gap_with_spin_orbit_eV": 0.0, "states_at_fermi_level_with_spin_orbit_per_eV_per_atom": 0.42, "dimensions_of_bonding": 3, "is_polar": false, "nearest_neighbours_Å": {"Pd–Al": 2.6, "Au–Al": 2.7}, "neighbours": {"Pd": "4 Al at 2.60 Å, 6 Au (4 at 2.85 and 2 at 2.92 Å) and 2 Pd at 2.99 Å", "Au": "2 Al at 2.70 Å, 6 Pd (4 at 2.85 and 2 at 2.92 Å) and 4 Au (2 at 2.90 and 2 at 2.99 Å)", "Al": "6 Pd at 2.60 Å, 3 Au at 2.70 Å and 2 Al at 2.99 Å"}, "lowest_mixture_of_other_formulas": [{"formula": "Pd3AuAl2", "space_group": "P2_1/m", "share_of_atoms": 0.75, "formation_energy_eV_per_atom": -0.741, "structure_is_by_analogy": true}, {"formula": "Au", "share_of_atoms": 0.25}], "energy_above_that_mixture_meV_per_atom": 51}, "structure": {"cell": {"a": 6.964, "c": 2.989}, "sites": [["Pd", "3f", 0.4001, 0, 0], ["Au", "3g", 0.7596, 0, 0.5], ["Al", "2d", "1/3", "2/3", 0.5]], "relaxed_in": "r²SCAN", "before_relaxation": {"source": "a calculated one from the Alexandria database", "space_group": "P-62m", "cell": {"a": 6.98, "c": 3.065}, "sites": [["Pd", "3f", 0.4018, 0, 0], ["Au", "3g", 0.7594, 0, 0.5], ["Al", "2d", "1/3", "2/3", 0.5]]}}, "notes_on_the_results": {"notes": ["No lower state came from starting with parallel spins."]}, "run_times": {"relaxation_and_ground_state": ["The learned potential PET-MAD, first guess at the structure, which DFT may not use (8 atoms): 15 s on 4 vCPUs (AMD EPYC).", "r²SCAN single point, 5 runs (8 atoms): from 9 s (300 k-points, light settings) to 18 s (784 k-points) on 4 vCPUs (AMD EPYC), summing to 75 s.", "r²SCAN relaxation (8 atoms, 432 k-points, 5 steps): 22 s on 4 vCPUs (AMD EPYC).", "r²SCAN relaxation (8 atoms, 784 k-points, 5 steps): 12 s on 16 vCPUs (AMD EPYC).", "r²SCAN single point with band energies (8 atoms, 468 k-points, bands at 176 k-points): 27 s on 4 vCPUs (AMD EPYC).", "r²SCAN single point with density of states (8 atoms, 250 k-points, 2,000-point k-mesh for the density of states): 25 s on 4 vCPUs (AMD EPYC).", "r²SCAN+SOC single point with density of states (8 atoms, 250 k-points, 2,000-point k-mesh for the density of states): 24 s on 16 vCPUs (AMD EPYC).", "Together these used 21 vCPU-minutes."]}}